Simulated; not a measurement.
{"title": "A matched pair for the selective deposition of HfO₂: HfCl₄, with BuPO₃H₂ as the inhibitor, on oxidised Mo and on SiO₂", "precursor": "HfCl₄ [hafnium tetrachloride]", "inhibitor": "BuPO₃H₂ [butylphosphonic acid]", "co-reactant": "H₂O [water]", "series": ["Selective deposition: HfCl₄ [hafnium tetrachloride], after BuPO₃H₂ [butylphosphonic acid], on two surfaces. The first is each member in turn, and the second is amorphous SiO₂ with 4.1 OH per nm²", "Selective deposition: HfCl₄ [hafnium tetrachloride], after each inhibitor, on two surfaces. The first is amorphous MoO₃ with 4.1 OH per nm² (a model of molybdenum's native oxide), and the second is amorphous SiO₂ with 4.1 OH per nm²"], "method": "Plane-wave PAW DFT, on periodic slabs. Learned potentials quenched any glass and proposed the poses and paths, and r²SCAN+rVV10 refined the lowest, so it gives the structures, bond lengths and charges. The other functionals' energies are single points on those structures, with hybrids only where the slab has a gap. A lower pose or path may exist, and only a few sorts of first reaction were searched. On a layer those were up to three sorts at what is left of the surface, and one attack on the inhibitor.", "known_errors": "Such calculations failed our test of whether they predict a measured selectivity. A kinetic rule, which we fixed beforehand, turned their energies into a call of growth on one surface, on the other, or with no selectivity. It was right for 22 of 50 published cases (44%), where always saying “no selectivity” is right for 25. Of the 25 selective cases it got 6 and had 3 backwards, and it called 9 of the other 25 selective. Where all the functionals agreed it was right for 19 of 38. On 24 further cases it got 11, as does that same guess. This tests the slabs, the energies and that rule together, and says nothing of any one energy's accuracy. The simpler comparisons of rates that are given here weren't tested themselves, and neither they nor the methods' agreement should be read as a forecast of whether or where a film grows. Each surface is one small, ideal patch, which is taken to stay as it is. A rate is that of the most reactive site that was found, however scarce, so a face with few such sites can seem as reactive as one with many. Steps, grain boundaries, dirt, later reactions, the precursor's decomposition in the gas and the growth of nuclei are left out, so a ratio of first steps' rates isn't a film's selectivity. This method's transition states missed our check against measurements: r²SCAN+rVV10 put 18 of 19, mostly of small molecules on silicon and metals, lower against the gas than experiments do, and was off by 0.38 eV on average (76% of their mean size, or 3.7 decades in a rate at 250 °C), and rev-vdW-DF2 by 0.30 eV (59%). A second check judged r²SCAN+rVV10's mean errors by pass marks that we fixed beforehand. Its measurements are mostly of small molecules, and its desorptions mostly of weakly bound ones, near 200 K. The 55 free-energy barriers to desorption from metals were 22% off, mostly too high, which passes, but is no better than guessing one value for all (rev-vdW-DF2 was 30% off, mostly too low, and misses). Without Au and Ag r²SCAN+rVV10's error is 32%, which would miss. The 31 on bare oxides and graphite were 18% off, which passes (rev-vdW-DF2 was 29% off, and misses). The 20 prefactors of desorption were 1.5 decades off, mostly too high, which only just passes, but is no better than guessing one value for all. The 16 free-energy barriers to a first reaction on metals were 26% off, mostly too low, which misses (rev-vdW-DF2 was 26% off, mostly too low, and misses). The 14 free-energy barriers to a layer's decomposition on metals were 51% off, mostly too high, which misses, and is no better than guessing one value for all (rev-vdW-DF2 was 50% off, and misses). The worst was four times too high, in a perfect layer that left its fragments no free site, and 3 more layers gave no value. The 10 chances that a precursor reacts at a collision were 4.2 decades off, too high in 8, which misses, and is no better than guessing one value for all (rev-vdW-DF2 was 4.0 decades off, too high in 8, and misses). About half of those references are our estimates from the dose that saturates a face, whereas the calculation is for its best site. The 12 chances that H₂ or CH₄ reacts at a collision with a metal were 1.6 decades off, too high in 12, which passes (rev-vdW-DF2 was 1.0 decades off, too high in 10, and passes). The 43 full layers' densities were 27% off, which misses. On metals the outcome was right for 42 of 43 molecules that react on heating, and 18 of 27 that leave whole, which misses. Another 5 of its slowest cases hadn't ended. No rate was checked for a precursor of Mo, Ru or Hf, on a native oxide, or for any precursor on a layer. The SiO₂ slab isn't in its lowest form. The values here count from the slab as it was prepared, unless they say otherwise.", "definitions": "Energies are electronic ones, in eV, with no zero-point term. A binding energy, a top and a reaction energy count from the surface and the molecule apart, and are negative where they lie lower. A reaction's top is its highest saddle, or what stands in for one, and its products may lie higher still. Its barrier is that top above the whole molecule's bound state, as it's given. No barrier was searched between that state and the gas or a path's start, so the desorption barrier is taken as the binding's size. A reaction's values are those of the site where its path was followed, and its product may lie lower at another. A table of the fastest reaction's rates takes each method's own fastest at each temperature. But on a layer each reaction's way in from the gas was followed too, and gives the top where it's the harder step. A layer's loss counts from the intact layer, with any co-reactant apart. It's that of one of the better-held molecules, so a weaker one may go sooner, and the last ones later. A method that has no value for it is given r²SCAN+rVV10's in the fates. Those and the uptakes are a freshly dosed layer's, before any co-reactant. A star marks what is bound to the surface, and ·H a molecule or ligand that has taken up a hydrogen.", "rates": {"about": "Rates are by transition-state theory, from each named method's energies on r²SCAN+rVV10's structures, with a value for each temperature. The spread is the range of the methods' logarithms. rev-vdW-DF2 and optB88-vdW are close kin, so their agreement shows little. Gases are ideal, with their translation, rigid rotation, symmetry number and spin. Calculated vibrations are r²SCAN+rVV10's harmonic ones, of the whole molecule and of the surface's light atoms that it engages. A small imaginary one counts as real, and any under 50 cm⁻¹ is raised to that. Vibrations from the clean face are r²SCAN+rVV10's harmonic ones for the same sort of state without the inhibitor, so they leave out any entropy that crowding takes. Estimated vibrations come from a rule of ours, which turns a gas's rigid motions into soft vibrations and is fitted to calculated ones, so their prefactors are only typical ones. On 919 calculated states, most of them outside that fit, it misses the free energy's thermal part by 12% on average (about 13-fold in a rate at 280 °C), and by far more with bulky ligands, so it's shifted to match a like calculated state where there is one. Every site is taken to cover 0.2 nm², to match the calculated one, to ignore its neighbours and to trap each molecule that strikes it while it's empty. Desorption follows from that by detailed balance. “At once” marks a constant over kT/h, about 10¹³ s⁻¹, where this theory fails and no spread is given. A reaction's rate is how fast an unreacted site is converted for good, if that were its only reaction. A product can fall back until its by-product leaves, or until a further step uses it up, which is assumed to take a second. Only the time that a site spends unreacted is counted, so a rate can exceed that step's. A layer's group that leaves as a molecule counts as lost only once it's in the gas. The rate includes the wait for a molecule, so it can't exceed the collisions, and methods that all reach that limit may still differ on the barrier. Tunnelling, other conformers and a weakly bound molecule's free gliding are left out, so the spread isn't the whole error. These are single steps on an ideal face, and not rates of growth.", "celsius": [150, 250, 350], "pressures_Pa": {"precursor": 10, "inhibitor": 100, "co-reactant": 100}}, "surfaces": {"oxidised Mo": {"is": "amorphous MoO₃ with 4.1 OH per nm² (a model of molybdenum's native oxide)", "note": "This is one patch of 1.5 nm² of one glass, whose sites differ from each other and from other patches'. It has a hollow about 5 Å deep. All of its Mo is Mo(VI), where a real native oxide has lower oxides and the metal beneath it, which can take or give electrons.", "slab's_band_edges_from_the_vacuum_eV": {"r²SCAN+rVV10": {"highest_filled": -8.36, "lowest_empty": -6.07}, "HSE06-D3(BJ)": {"highest_filled": -9.15, "lowest_empty": -5.84}}}, "SiO₂": {"is": "amorphous SiO₂ with 4.1 OH per nm²", "note": "This is one patch of 1.5 nm² of one glass, whose sites differ from each other and from other patches'. It has strained small rings, and hollows about 5 Å deep.", "slab's_band_edges_from_the_vacuum_eV": {"r²SCAN+rVV10": {"highest_filled": -8.15, "lowest_empty": -1.93}, "HSE06-D3(BJ)": {"highest_filled": -9.09, "lowest_empty": -1.75}}}}, "precursor_on_the_clean_surfaces": {"oxidised Mo": {"doubts": ["Some of these results are doubtful; see the notes after them."], "whole_molecule": {"held_by": "2 bonds between its Hf and the face's O, 1 bond between its Cl and the face's Mo and 2 hydrogen bonds between its Cl and the face's H", "shortest_distances_Å": {"its Hf to the face's O": 2.16, "its Cl to the face's Mo": 2.8, "its Cl to the face's H": 2.08}, "its_most_stretched_bond": "Hf–Cl, by 14%", "bader_charge_of_the_bound_molecule_e": 0.04, "binding_energy_eV": {"r²SCAN+rVV10": -1.42, "rev-vdW-DF2": -1.02, "optB88-vdW": -1.31, "HSE06-D3(BJ)": -1.11, "ωB97M-V": -1.25, "spread": "0.40 eV (28%)"}, "vibrations": "calculated", "desorption": {"log10_prefactor_per_second_at_250_C": 17.4, "log10_rate_constant_per_second": {"r²SCAN+rVV10": [4.7, 6.7], "rev-vdW-DF2": [6.3, 8.4, 9.9], "optB88-vdW": [2.9, 5.7, 7.6], "HSE06-D3(BJ)": [5.3, 7.7, 9.2], "ωB97M-V": [3.6, 6.3, 8.1]}}}, "fastest_reaction_by_r²SCAN+rVV10_at_250_C": {"equation": "O–H* + HfCl₄ → O–HfCl₃* + HCl", "sort": "exchange of its Cl with the face's O–H", "lengths_at_its_top_Å": {"O–H, parting": 1.4, "H–Cl, forming": 1.42, "Hf–O, forming": 2.15}, "desorption_barrier_of_the_by_product_eV": {"r²SCAN+rVV10": 0.61, "rev-vdW-DF2": 0.5, "optB88-vdW": 0.6, "HSE06-D3(BJ)": 0.55, "ωB97M-V": 0.54, "spread": "0.11 eV (18%)"}, "vibrations": "calculated", "log10_prefactor_per_second_at_250_C": 12.7}, "other_reactions": [{"equation": "HfCl₄ → HfCl₃* + Cl*", "doubts": ["Some of these results are doubtful; see the notes after them."], "r²SCAN+rVV10": {"reaction_energy_eV": -1.01}, "notes_on_the_results": {"doubts": ["Its top is a constrained structure, and no saddle.", "At 250 °C its product mostly falls back."]}}], "notes_on_the_results": {"doubts": ["The face has rearranged under the bound molecule, in that 1 of its Mo–O and 1 of its O–H bonds parted. The binding includes that, and no barrier to it was searched for.", "D3's coefficients for Mo switch near these structures, by a step of about 0.18 eV for each such atom, so HSE06-D3(BJ)'s values are less sure."]}}, "SiO₂": {"cell": "1.45 nm², 101 atoms before the gas, 1×1 k-points and 540 eV", "whole_molecule": {"held_by": "2 bonds between its Hf and the face's O and 2 hydrogen bonds between its Cl and the face's H", "shortest_distances_Å": {"its Hf to the face's O": 2.32, "its Cl to the face's H": 2.36}, "its_most_stretched_bond": "Hf–Cl, by 6%", "bader_charge_of_the_bound_molecule_e": -0.04, "binding_energy_eV": {"r²SCAN+rVV10": -1.32, "rev-vdW-DF2": -1.03, "optB88-vdW": -1.28, "HSE06-D3(BJ)": -1.36, "ωB97M-V": -1.44, "spread": "0.41 eV (31%)"}, "vibrations": "calculated", "desorption": {"log10_prefactor_per_second_at_250_C": 17.4, "log10_rate_constant_per_second": {"r²SCAN+rVV10": [3.0, 5.7, 7.6], "rev-vdW-DF2": [6.4, 8.5, 9.9], "optB88-vdW": [3.5, 6.2, 8.0], "HSE06-D3(BJ)": [2.5, 5.4, 7.3], "ωB97M-V": [4.6, 6.7]}}}, "fastest_reaction_by_r²SCAN+rVV10_at_250_C": {"equation": "O–H* + HfCl₄ → O–HfCl₃* + HCl", "sort": "exchange of its Cl with the face's O–H", "lengths_at_its_top_Å": {"O–H, parting": 1.39, "H–Cl, forming": 1.43, "Hf–O, forming": 2.1}, "desorption_barrier_of_the_by_product_eV": {"r²SCAN+rVV10": 0.5, "rev-vdW-DF2": 0.4, "optB88-vdW": 0.49, "HSE06-D3(BJ)": 0.43, "ωB97M-V": 0.49, "spread": "0.10 eV (20%)"}, "vibrations": "calculated", "log10_prefactor_per_second_at_250_C": 12.5}}}, "inhibitor_on_the_clean_surfaces": {"oxidised Mo": {"doubts": ["Some of these results are doubtful; see the notes after them."], "whole_molecule": {"held_by": "2 hydrogen bonds between its O and the face's H and 2 hydrogen bonds between its H and the face's O", "shortest_distances_Å": {"its O to the face's H": 1.52, "its H to the face's O": 1.87}, "bader_charge_of_the_bound_molecule_e": 0.09, "binding_energy_eV": {"r²SCAN+rVV10": -1.81, "rev-vdW-DF2": -1.67, "optB88-vdW": -1.88, "HSE06-D3(BJ)": -1.7, "ωB97M-V": -1.63, "spread": "0.25 eV (14%)"}, "vibrations": "calculated", "desorption": {"log10_prefactor_per_second_at_250_C": 20.1, "log10_rate_constant_per_second": {"r²SCAN+rVV10": [-0.6, 3.4, 6.0], "rev-vdW-DF2": [1.1, 4.8, 7.2], "optB88-vdW": [-1.4, 2.7, 5.5], "HSE06-D3(BJ)": [0.7, 4.4, 6.9], "ωB97M-V": [5.2, 7.6]}}}, "fastest_reaction_by_r²SCAN+rVV10_at_250_C": {"equation": "OH* + BuPO₃H₂ → O₂P(OH)Bu* + H₂O", "doubts": ["Some of these results are doubtful; see the notes after them."], "sort": "condensation of its O–H with the face's O–H group", "reaction_energy_with_the_by_product_in_the_gas_eV": {"r²SCAN+rVV10": -0.24, "rev-vdW-DF2": -0.18, "optB88-vdW": -0.41, "HSE06-D3(BJ)": -0.38, "ωB97M-V": -0.3, "spread": "0.23 eV (96%)"}, "the_same_with_the_product_settled_to_a_lower_form_which_the_rates_do_not_use_eV": {"r²SCAN+rVV10": -0.47, "rev-vdW-DF2": -0.37, "optB88-vdW": -0.59, "HSE06-D3(BJ)": -0.57, "ωB97M-V": -0.56, "spread": "0.22 eV (47%)"}, "desorption_barrier_of_the_by_product_eV": {"r²SCAN+rVV10": 1.22, "rev-vdW-DF2": 1.07, "optB88-vdW": 1.11, "HSE06-D3(BJ)": 1.03, "ωB97M-V": 1.14, "spread": "0.19 eV (16%)"}, "vibrations": "calculated", "notes_on_the_results": {"doubts": ["No barrier was found on the path to its product.", "Its path starts from a shallow minimum 0.39 eV above the bound molecule in r²SCAN+rVV10, so a molecule that has settled needs at least that much.", "Its rate has the by-product leave before the product takes its settled form, which has more bonds to the face. If the two go together, the reaction may last more readily than its rate says, by up to 2.0 decades in r²SCAN+rVV10 at 250 °C."]}}, "other_reactions": [{"equation": "BuPO₃H₂ → O₂P(OH)Bu* + H*, by O–H scission", "doubts": ["Some of these results are doubtful; see the notes after them."], "r²SCAN+rVV10": {"reaction_energy_eV": -1.46}, "notes_on_the_results": {"doubts": ["No barrier was found.", "At 250 °C its product mostly falls back.", "Its path starts from a shallow minimum 0.38 eV above the bound molecule in r²SCAN+rVV10, so a molecule that has settled needs at least that much."]}}], "notes_on_the_results": {"doubts": ["D3's coefficients for Mo switch near these structures, by a step of about 0.17 eV for each such atom, so HSE06-D3(BJ)'s values are less sure."]}}, "SiO₂": {"cell": "1.45 nm², 101 atoms before the gas, 1×1 k-points and 540 eV", "whole_molecule": {"held_by": "2 hydrogen bonds between its O and the face's H and 2 hydrogen bonds between its H and the face's O", "shortest_distances_Å": {"its O to the face's H": 1.61, "its H to the face's O": 1.77}, "bader_charge_of_the_bound_molecule_e": 0.02, "binding_energy_eV": {"r²SCAN+rVV10": -1.62, "rev-vdW-DF2": -1.52, "optB88-vdW": -1.73, "HSE06-D3(BJ)": -1.7, "ωB97M-V": -1.57, "spread": "0.21 eV (13%)"}, "vibrations": "calculated", "desorption": {"log10_prefactor_per_second_at_250_C": 20.7, "log10_rate_constant_per_second": {"r²SCAN+rVV10": [2.3, 5.8, 8.2], "rev-vdW-DF2": [3.5, 6.8, 9.0], "optB88-vdW": [1.0, 4.8, 7.3], "HSE06-D3(BJ)": [1.3, 5.0, 7.5], "ωB97M-V": [2.9, 6.3, 8.6], "spread": [2.5, 2.0, 1.7]}}}, "fastest_reaction_by_r²SCAN+rVV10_at_250_C": {"equation": "OH* + BuPO₃H₂ → O₂P(OH)Bu* + H₂O", "sort": "condensation of its O–H with the face's O–H group", "lengths_at_its_top_Å": {"O–H, parting": 1.57, "Si–O, parting": 2.0, "H–O, forming": 1.0, "Si–O, forming": 1.71}, "reaction_energy_with_the_by_product_in_the_gas_eV": {"r²SCAN+rVV10": -0.85, "rev-vdW-DF2": -0.8, "optB88-vdW": -0.96, "HSE06-D3(BJ)": -0.97, "ωB97M-V": -0.88, "spread": "0.17 eV (20%)"}, "the_same_with_the_product_settled_to_a_lower_form_which_the_rates_do_not_use_eV": {"r²SCAN+rVV10": -1.06, "rev-vdW-DF2": -1.01, "optB88-vdW": -1.19, "HSE06-D3(BJ)": -1.18, "ωB97M-V": -1.04, "spread": "0.18 eV (17%)"}, "desorption_barrier_of_the_by_product_eV": {"r²SCAN+rVV10": 0.46, "rev-vdW-DF2": 0.36, "optB88-vdW": 0.41, "HSE06-D3(BJ)": 0.38, "ωB97M-V": 0.41, "spread": "0.10 eV (22%)"}, "vibrations": "calculated", "log10_prefactor_per_second_at_250_C": 12.1}, "other_reactions": [{"equation": "BuPO₃H₂ → O₂P(OH)Bu* + H*, by O–H scission, opening one of the face's Si–O bonds", "doubts": ["Some of these results are doubtful; see the notes after them."], "r²SCAN+rVV10": {"reaction_energy_eV": -1.45}, "notes_on_the_results": {"doubts": ["At 250 °C its product mostly falls back.", "Its top has no imaginary vibration among the atoms that were moved, so it's very flat, or needs more of the face to move.", "Its reaction energy is that of a lower form of the product, to which no way was calculated."]}}]}}, "inhibitor_layers": {"oxidised Mo": {"form": "a layer of PC₄H₁₀O₃ from BuPO₃H₂, held by O–Mo bonds, in place of some of the face's OH (BuPO₃H₂ + OH* → PC₄H₁₀O₃* + H₂O)", "doubts": ["Some of these results are doubtful; see the notes after them."], "molecules_in_the_cell": 5, "molecules_per_nm2": 3.4, "height_Å": 4.7, "bonds_to_the_face": {"O–Mo": {"for_each_molecule": 1.4, "mean_Å": 2.04}, "P–Mo": {"for_each_molecule": 0.2, "mean_Å": 2.72}}, "hydrogen_bonds": {"its O–H to the face's O": {"for_each_molecule": 0.8, "mean_Å": 1.68}}, "share_of_the_face_hidden_from_above": 0.94, "widest_opening_from_above_Å": 1.7, "widest_opening_with_one_missing_Å": 2.6, "energy_of_adding_the_first_eV": {"r²SCAN+rVV10": -0.98, "rev-vdW-DF2": -0.87, "optB88-vdW": -1.01, "HSE06-D3(BJ)": -1.05, "ωB97M-V": -0.83, "spread": "0.22 eV (22%)"}, "loss_by_heat": {"equation": "BuPO₃H₂* → BuPO₃H₂", "doubts": ["Its energy is taken to rise all the way to its products, with no transition state.", "Some of these results are doubtful; see the notes after them."], "reaction_energy_with_the_by_product_in_the_gas_eV": {"r²SCAN+rVV10": 2.48, "rev-vdW-DF2": 2.17, "optB88-vdW": 2.41, "HSE06-D3(BJ)": 2.1, "ωB97M-V": 2.35, "spread": "0.38 eV (15%)"}, "vibrations": "calculated", "notes_on_the_results": {"doubts": ["No sound path was joined for this desorption, so a barrier above its products isn't ruled out.", "D3's coefficients for Mo switch near these structures, by a step of about 0.18 eV for each such atom, so HSE06-D3(BJ)'s values are less sure.", "The layer is crowded, in that its weakest molecule gains 0.4 eV less than a lone one in r²SCAN+rVV10. Any one molecule's loss can relieve that, so a fast loss may only thin the layer."]}}, "loss_by_H₂O": {"equation": "C₄H₁₀O₃P* + H₂O → BuPO₃H₂ + OH*", "doubts": ["An estimate of a top's vibrations is raised by 0.18 eV at 500 K, which is the median excess of the calculated ones in like losses.", "Some of these results are doubtful; see the notes after them."], "vibrations": "calculated and estimated", "notes_on_the_results": {"doubts": ["A constrained structure stands in for its transition state, so its rate is rough.", "D3's coefficients for Mo switch near these structures, by a step of about 0.18 eV for each such atom, so HSE06-D3(BJ)'s values are less sure.", "The layer is crowded, in that its weakest molecule gains 0.4 eV less than a lone one in r²SCAN+rVV10. Any one molecule's loss can relieve that, so a fast loss may only thin the layer."]}}, "notes_on_the_results": {"doubts": ["A proton moved as the first molecule relaxed, so that its energy is that of PC₄H₁₁O₃, and not quite its equation's.", "Its first molecule's energy is -0.97 eV in r²SCAN+rVV10, where the separate calculation of its reactions on the clean face gave -0.24, at another site or in another pose or cell.", "D3's coefficients for Mo switch near these structures, by a step of about 0.18 eV for each such atom, so HSE06-D3(BJ)'s values are less sure."]}}, "SiO₂": {"form": "a layer of PC₄H₁₀O₃ from BuPO₃H₂, held by O–Si bonds, in place of some of the face's OH (BuPO₃H₂ + OH* → PC₄H₁₀O₃* + H₂O)", "molecules_in_the_cell": 5, "molecules_per_nm2": 3.4, "height_Å": 6.0, "bonds_to_the_face": {"O–Si": {"for_each_molecule": 1.0, "mean_Å": 1.62}}, "hydrogen_bonds": {"the face's O–H to its O": {"for_each_molecule": 0.2, "mean_Å": 1.59}, "its O–H to the face's O": {"for_each_molecule": 0.2, "mean_Å": 1.89}}, "share_of_the_face_hidden_from_above": 0.88, "widest_opening_from_above_Å": 2.2, "widest_opening_with_one_missing_Å": 2.9, "face's_protons_left_in_the_cell": {"O–H": 1}, "energy_of_adding_the_first_eV": {"r²SCAN+rVV10": -1.03, "rev-vdW-DF2": -1.0, "optB88-vdW": -1.17, "HSE06-D3(BJ)": -1.16, "ωB97M-V": -1.01, "spread": "0.17 eV (17%)"}, "loss_by_heat": {"equation": "C₄H₁₀O₃P* + H* → BuPO₃H₂", "doubts": ["Some of these results are doubtful; see the notes after them."], "note": "In r²SCAN+rVV10 its top is crossed far faster than this, and the rate is set by the escape of what leaves.", "reaction_energy_with_the_by_product_in_the_gas_eV": {"r²SCAN+rVV10": 3.76, "rev-vdW-DF2": 3.46, "optB88-vdW": 3.73, "HSE06-D3(BJ)": 3.72, "ωB97M-V": 3.72, "spread": "0.30 eV (8%)"}, "vibrations": "calculated", "notes_on_the_results": {"doubts": ["The layer is crowded, in that its weakest molecule gains 0.4 eV less than a lone one in r²SCAN+rVV10. Any one molecule's loss can relieve that, so a fast loss may only thin the layer.", "At the end of the path of C₄H₁₀O₃P* + H* → BuPO₃H₂, what should leave has given a proton away, and is still bonded to the face's Si. So that state isn't the equation's products, and no energy is given for those on the surface."]}}, "loss_by_H₂O": {"equation": "C₄H₁₀O₃P* + H₂O → BuPO₃H₂ + OH*", "doubts": ["Some of these results are doubtful; see the notes after them."], "vibrations": "calculated", "notes_on_the_results": {"doubts": ["One of its bonds parts where no saddle was located, so its saddle is that of another stage.", "The layer is crowded, in that its weakest molecule gains 0.4 eV less than a lone one in r²SCAN+rVV10. Any one molecule's loss can relieve that, so a fast loss may only thin the layer."]}}}}, "precursor_on_a_full_layer": {"oxidised Mo": {"note": "These take the layer as given, though r²SCAN+rVV10 doesn't show it to stay at 350 °C.", "doubts": ["Some of these results are doubtful; see the notes after them."], "not_searched": ["The layer leaves no site for exchange of its Cl with the face's O–H.", "The clean face's reaction HfCl₄ → HfCl₃* + Cl* wasn't searched here."], "whole_molecule": {"held_by": "bonding of its Hf to an inhibitor's O and hydrogen bonding of its Cl to the face's H", "shortest_distances_Å": {"its Cl to the face's H": 2.05, "its Hf to an inhibitor's O": 2.09}, "height_of_its_Hf_above_the_undisturbed_layer's_highest_heavy_atom_Å": -1.8, "bader_charge_of_the_bound_molecule_e": -0.07, "binding_energy_eV": {"r²SCAN+rVV10": -1.37, "rev-vdW-DF2": -1.04, "optB88-vdW": -1.36, "HSE06-D3(BJ)": -1.34, "ωB97M-V": -1.69, "spread": "0.65 eV (47%)"}, "vibrations": "estimated", "desorption": {"log10_prefactor_per_second_at_250_C": 17.8, "log10_rate_constant_per_second": {"r²SCAN+rVV10": [2.1, 5.1, 7.1], "rev-vdW-DF2": [6.0, 8.3, 9.8], "optB88-vdW": [2.2, 5.2, 7.2], "HSE06-D3(BJ)": [2.4, 5.3, 7.3], "ωB97M-V": [-1.8, 2.0, 4.5], "spread": [7.8, 6.3, 5.3]}}}, "notes_on_the_results": {"doubts": ["A proton of the surface has already moved in the bound state, from which no path was searched, so a barrier from it is an upper limit, and a rate that waits on it a lower one.", "Other bonds changed too, or an inhibitor was pushed up, and the energies include that.", "D3's coefficients for Mo switch near these structures, by a step of about 0.18 eV for each such atom, so HSE06-D3(BJ)'s values are less sure."]}}, "SiO₂": {"cell": "1.45 nm², with 181 atoms in the slab and its layer, 1×1 k-points and a cutoff of 540 eV", "doubts": ["Some of these results are doubtful; see the notes after them."], "whole_molecule": {"held_by": "bonding of its Hf to an inhibitor's O and hydrogen bonding of its Cl to an inhibitor's H", "shortest_distances_Å": {"its Cl to an inhibitor's H": 2.11, "its Hf to an inhibitor's O": 2.06}, "height_of_its_Hf_above_the_undisturbed_layer's_highest_heavy_atom_Å": -3.4, "bader_charge_of_the_bound_molecule_e": -0.12, "binding_energy_eV": {"r²SCAN+rVV10": -2.01, "rev-vdW-DF2": -1.62, "optB88-vdW": -1.96, "HSE06-D3(BJ)": -2.02, "ωB97M-V": -2.24, "spread": "0.62 eV (31%)"}, "vibrations": "estimated", "desorption": {"log10_prefactor_per_second_at_250_C": 17.2, "log10_rate_constant_per_second": {"r²SCAN+rVV10": [-6.1, -1.7, 1.4], "rev-vdW-DF2": [-1.5, 2.1, 4.5], "optB88-vdW": [-5.5, -1.2, 1.8], "HSE06-D3(BJ)": [-6.2, -1.7, 1.3], "ωB97M-V": [-8.8, -3.8, -0.5], "spread": [7.3, 5.9, 5.0]}}}, "other_reactions": [{"equation": "O–H* + HfCl₄ → O–HfCl₃* + HCl", "doubts": ["Some of these results are doubtful; see the notes after them."], "r²SCAN+rVV10": {"reaction_energy_with_the_by_product_in_the_gas_eV": -0.07}, "notes_on_the_results": {"doubts": ["Its saddle wasn't followed down to the reactants and the products.", "In DFT its products didn't keep the equation's bonds while they lay together on the surface, so only their energy apart is given.", "Other bonds changed too, or an inhibitor was pushed up, and the energies include that."]}}], "notes_on_the_results": {"doubts": ["A proton of the surface has already moved in the bound state, from which no path was searched, so a barrier from it is an upper limit, and a rate that waits on it a lower one.", "Other bonds changed too, or an inhibitor was pushed up, and the energies include that."]}}}, "precursor_on_a_layer_with_one_molecule_missing": {"oxidised Mo": {"note": "These take the layer as given, though r²SCAN+rVV10 doesn't show it to stay at 350 °C.", "doubts": ["Some of these results are doubtful; see the notes after them."], "not_searched": ["The clean face's reaction HfCl₄ → HfCl₃* + Cl* wasn't searched here."], "whole_molecule": {"held_by": "bonding of its Hf to an inhibitor's O, bonding of its Hf to the face's O, hydrogen bonding of its Cl to an inhibitor's H and hydrogen bonding of its Cl to the face's H", "shortest_distances_Å": {"its Cl to an inhibitor's H": 2.02, "its Hf to the face's O": 2.31, "its Hf to an inhibitor's O": 2.11}, "height_of_its_Hf_above_the_undisturbed_layer's_highest_heavy_atom_Å": -2.3, "bader_charge_of_the_bound_molecule_e": -0.04, "binding_energy_eV": {"r²SCAN+rVV10": -1.35, "rev-vdW-DF2": -0.98, "optB88-vdW": -1.34, "HSE06-D3(BJ)": -1.19, "spread": "0.37 eV (27%)"}, "vibrations": "estimated", "desorption": {"log10_prefactor_per_second_at_250_C": 17.8, "log10_rate_constant_per_second": {"r²SCAN+rVV10": [1.2, 4.4, 6.5], "rev-vdW-DF2": [5.6, 7.9, 9.5], "optB88-vdW": [1.4, 4.6, 6.7], "HSE06-D3(BJ)": [6.0, 7.8]}}}, "notes_on_the_results": {"doubts": ["The search met a form of the layer that lies 0.31 eV below the one that it was given, and its energies count from that.", "Other bonds changed too, or an inhibitor was pushed up, and the energies include that.", "D3's coefficients for Mo switch near these structures, by a step of about 0.18 eV for each such atom, so HSE06-D3(BJ)'s values are less sure."]}}, "SiO₂": {"cell": "1.45 nm², with 165 atoms in the slab and its layer, 1×1 k-points and a cutoff of 540 eV", "whole_molecule": {"held_by": "bonding of its Hf to an inhibitor's O, hydrogen bonding of its Cl to an inhibitor's H and hydrogen bonding of its Cl to the face's H", "shortest_distances_Å": {"its Cl to an inhibitor's H": 2.13, "its Hf to an inhibitor's O": 2.1}, "height_of_its_Hf_above_the_undisturbed_layer's_highest_heavy_atom_Å": -3.0, "bader_charge_of_the_bound_molecule_e": -0.1, "binding_energy_eV": {"r²SCAN+rVV10": -2.31, "rev-vdW-DF2": -1.99, "optB88-vdW": -2.47, "HSE06-D3(BJ)": -2.4, "ωB97M-V": -2.63, "spread": "0.64 eV (28%)"}, "vibrations": "estimated", "desorption": {"log10_prefactor_per_second_at_250_C": 18.0, "log10_rate_constant_per_second": {"r²SCAN+rVV10": [-9.6, -4.3, -0.8], "rev-vdW-DF2": [-5.8, -1.3, 1.8], "optB88-vdW": [-11.6, -5.9, -2.1], "HSE06-D3(BJ)": [-10.7, -5.2, -1.5], "ωB97M-V": [-13.4, -7.4, -3.3], "spread": [7.6, 6.1, 5.1]}}}, "other_reactions": [{"equation": "O–H* + HfCl₄ → O–HfCl₃* + HCl", "r²SCAN+rVV10": {"reaction_energy_with_the_by_product_in_the_gas_eV": -0.95}}]}}, "comparison": {"about": "These are calculated steps on ideal slabs, and no forecast of whether or where a film grows, even where the methods agree. A rule that we built on such steps called 22 of 50 published cases of selective deposition rightly (44%), where always saying “no selectivity” gets 25. What follows comes from the same states as the rates above. The precursor's uptake is how often an empty site gains it for at least a second. Where the bound molecule stays that long, every collision is assumed to count, less any that a calculated saddle before that state turns back. Otherwise it's the collisions times the chance of its likeliest reaction that leaves its central atom there. It has a range where a product can fall back or carry that atom off, or where the whole molecule, if it ignored its neighbours, would fill most sites but leaves within a second, as the further step that uses that state up takes a second or no time. Where r²SCAN+rVV10 has a by-product leave within that second, its calculated exit is the further step, and gives no range. By our own criterion the inhibitor stays where a lone molecule takes the layer's form within 100 s at 100 Pa, and then can't return to the gas within a second. A form that loses an H to a metal, or an acidic one to a bare metallic nitride's N or a metal's adsorbed O (whose hop to the metal is assumed), stays instead unless it's over 0.2 eV uphill in free energy, with that H adsorbed or gone as H₂ at 0.1 Pa, and always where we lack the H's energy. The layer is then taken to be complete, unless heat removes one of its molecules, or takes one over the top of a scission on a metal (other than a β hydrogen's), within a second, which may only thin it, and the precursor then has no rate. Nor has it where a form that wouldn't last crosses such a top, or loses one of two fragments other than H, sooner than it returns to the gas. Otherwise, where no form stays the surface is taken to be clean, though a few molecules may still break there, and where only another form does, whose layer wasn't calculated, the precursor has no rate. A layer is full by our own cut-off on what a further molecule gains, and a missing molecule's site is as it was before the inhibitor came. Further bonds, cross-links and reactions of a molecule's leftover ligands are left out, and only a few sorts of loss were searched. A form that has given off a by-product is assumed not to return, though on a hydroxylated oxide it might, by taking a neighbouring OH's proton.", "the_inhibitor's_fate": {"oxidised Mo": {"r²SCAN+rVV10": ["stays", "stays", "thins or decomposes"], "rev-vdW-DF2": ["stays", "stays", "thins or decomposes"], "optB88-vdW": ["stays", "stays", "thins or decomposes"], "HSE06-D3(BJ)": ["stays", "thins or decomposes", "thins or decomposes"], "ωB97M-V": ["stays", "stays", "thins or decomposes"]}, "SiO₂": {"r²SCAN+rVV10": ["stays", "stays", "stays"], "rev-vdW-DF2": ["stays", "stays", "stays"], "optB88-vdW": ["stays", "stays", "stays"], "HSE06-D3(BJ)": ["stays", "stays", "stays"], "ωB97M-V": ["stays", "stays", "stays"]}}, "log10_of_the_precursor's_uptake_on_oxidised Mo_over_that_on_SiO₂": {"without the inhibitor": {"r²SCAN+rVV10": [0.0, -0.1, -0.2], "rev-vdW-DF2": [-0.1, 0.0, 0.2], "optB88-vdW": [0.0, 0.0, -0.1], "HSE06-D3(BJ)": [-0.2, -0.4, -0.7], "ωB97M-V": [-0.2, -0.6, -1.1], "spread": [0.2, 0.6, 1.3]}}, "at_250_C": {"the inhibitor": "By r²SCAN+rVV10, on oxidised Mo the inhibitor stays, and on SiO₂ it stays. On oxidised Mo heat removes a better-held molecule of the layer in very roughly 10^3 s (BuPO₃H₂* → BuPO₃H₂, +2.5 eV), which may only thin it, as it's crowded. What that leaves can differ from the calculated gap. By HSE06-D3(BJ), on oxidised Mo it thins or decomposes.", "without the inhibitor": "By r²SCAN+rVV10, on oxidised Mo the precursor is taken up by reacting (O–H* + HfCl₄ → O–HfCl₃* + HCl), at about 10^4 s⁻¹. On SiO₂ the precursor is taken up by reacting (O–H* + HfCl₄ → O–HfCl₃* + HCl), at about 10^4 s⁻¹. Its calculated uptake is within tenfold on the two by all 5 methods. It's over 1 s⁻¹ on both by all 5 methods."}}, "run_times": {"about": "Measured hours of all the calculations that this pair draws on, most of which other records share. A card is a GPU.", "programs": ["dft", "dft", "PET-MAD-S 1.6.0", "dft-python", "simple-dftd3 1.7"], "r²SCAN+rVV10": {"core_hours": 1093.65}, "rev-vdW-DF2": {"core_hours": 36.72}, "optB88-vdW": {"core_hours": 42.34}, "HSE06-D3(BJ)": {"core_hours": 131.6, "card_hours": 0.28}, "ωB97M-V": {"core_hours": 462.8, "card_hours": 0.61}, "searches, and other runs": {"core_hours": 1011.19, "card_hours": 0.34}}}